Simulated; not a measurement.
{"material": "amorphous Sc₀.₉Sn₀.₁O₁.₅₅ on monolayer WS₂", "family": "amorphous insulators on monolayer channels", "design": {"channel": "WS2", "host": "Sc", "guest": "Sn", "share": 0.1, "nitrogen": 0}, "what": "one periodic stack of amorphous Sc₀.₉Sn₀.₁O₁.₅₅ and monolayer WS₂, with two interfaces", "formula": "Sc42Sn5W12H8O77S24", "method": "A stack is periodic, with one perfect trigonal prismatic sheet of 12 formula units between the two faces of a film of the insulator. The film was melted and quenched alone by the learned potential PET-MAD, with every mass set to 25 u, and four hydrogens on each face, which extra anions balance (two H₂O in an oxide). Restraints kept it within 21 Å, the anions apart, and each hydrogen on an anion near its face. That potential, with D3's dispersion, laid the sheet on the film and set the stack's height. Then r²SCAN+rVV10 relaxed its atoms for up to about eight steps at Γ, and r²SCAN at one other k-point lined up the sheet and the film's middle by the potentials at their atoms. The insulator's edges are medians over 6 cells of the glass alone, which PET-MAD quenched and r²SCAN relaxed. They are from PBE0 with 1/ε∞ of exact exchange, in one snapshot of PET-MAD's zero-point and 300 K vibrations. The sheet is cut from the 2H crystal, as r²SCAN+rVV10 relaxes that. Its edges are the free sheet's in HSE06, each moved as spin–orbit coupling moves r²SCAN's. The code is our DFT code, but for the crystal, the spin–orbit shifts and the glass's ε∞, which are VASP's.", "check_against_measurements": {"summary": "This method failed its check, against 20 barriers for holes by photoemission on MoS₂ and WS₂ of one or more layers. A change of insulator was 1.31 eV off (root mean square), where 0.5 was allowed and predicting no change gives 1.28. The values were 1.0 eV off, and the worst, one each of TiO₂ and ZnO, 2.5 eV. Three changes of channel on silica were 0.95 eV off, against 0.57. Six conduction edges by internal photoemission were from 0.4 eV too low to 1.4 eV too high. These figures are from before hydrogen was tethered to the anions in the melt. The channel's gap, which the barrier for electrons subtracts, is unchecked, as are the density, the permittivity and the bonds.", "properties": {}}, "caveats": ["The barriers rest on the dipoles of the film's faces, which the potential and the assumed amount of hydrogen set, and the standard errors leave that out. The potential feels no long-range field, and nothing keeps a film unpolarised. So a stack's barriers are for the film's middle, between faces whose own can differ by 2 eV. An insulator that is grown on a sheet may meet it quite differently, and its screening of the sheet's gap isn't included.", "A stack has a gap if r²SCAN gives it over 0.3 eV at its one k-point. The others are averaged in, and the mean is unsound if they are the majority.", "By our own rule, a cell is partly crystallised if its cations' strongest Bragg peak is over half a perfect crystal's. Glassy ones have 0.15 to 0.4 of it, and some lie between.", "The hybrid's gaps of these glasses can miss those of real films by about 2 eV either way. Silica's is 9.9 eV against a measured 8.9 (Afanas'ev and Stesmans, 2000).", "The quick quench leaves defects in some films, such as molecules of water, or silicon with under four anions."], "this_stack": {"electron_barrier_ev": 2.369, "hole_barrier_ev": 0.956, "r2scan_gap_at_one_k_point_ev": 0.042}, "mean_of_all_stacks": {"electron_barrier_ev": 2.176, "hole_barrier_ev": 1.15, "percent_with_a_gap": 75.0}, "partly_crystallised": false, "strongest_bragg_peak_of_the_cations": 0.29, "closest_pair_across_without_hydrogen": {"atoms": "S–O", "angstrom": 2.81}, "hydrogens_on_no_anion": 0, "oxygens_with_two_or_more_hydrogens": 0, "quench_ps": 15.0, "structure_from_learned_potential": {"lattice_angstrom": [[10.97, 0.0, 0.0], [-5.485, 9.5, 0.0], [0.0, 0.0, 23.508]], "sites_fractional": [["W", 0.1898, 0.6897, 0.0643], ["S", 0.8574, 0.3579, 0.9988], ["S", 0.855, 0.3536, 0.1318], ["W", 0.3565, 0.0238, 0.0634], ["S", 0.0224, 0.6896, 0.9998], ["S", 0.0248, 0.6904, 0.1322], ["W", 0.1889, 0.189, 0.065], ["S", 0.8559, 0.8541, 0.9981], ["S", 0.8552, 0.8559, 0.1313], ["W", 0.355, 0.522, 0.0643], ["S", 0.0236, 0.19, 0.9979], ["S", 0.022, 0.1887, 0.1312], ["W", 0.5218, 0.8551, 0.0628], ["S", 0.1891, 0.5224, 0.9976], ["S", 0.189, 0.5238, 0.1301], ["W", 0.523, 0.3553, 0.0647], ["S", 0.1881, 0.0223, 0.9983], ["S", 0.1911, 0.0232, 0.1313], ["W", 0.6898, 0.6891, 0.065], ["S", 0.3565, 0.3554, 0.9985], ["S", 0.3565, 0.3569, 0.1314], ["W", 0.8573, 0.0222, 0.0639], ["S", 0.5229, 0.687, 0.9977], ["S", 0.5212, 0.6895, 0.1304], ["W", 0.6895, 0.1895, 0.0638], ["S", 0.3547, 0.8556, 0.9972], ["S", 0.3576, 0.8589, 0.1289], ["W", 0.8576, 0.5227, 0.0663], ["S", 0.524, 0.1907, 0.9972], ["S", 0.5227, 0.1887, 0.1303], ["W", 0.0227, 0.8563, 0.0654], ["S", 0.6925, 0.5227, 0.9999], ["S", 0.6888, 0.5221, 0.1319], ["W", 0.0228, 0.3558, 0.0648], ["S", 0.6907, 0.0235, 0.9972], ["S", 0.6887, 0.0203, 0.1284], ["Sc", 0.5573, 0.6034, 0.7551], ["O", 0.9766, 0.0603, 0.7319], ["Sc", 0.1088, 0.2387, 0.482], ["O", 0.8127, 0.4477, 0.6584], ["O", 0.2189, 0.8571, 0.8499], ["O", 0.7716, 0.788, 0.5027], ["Sn", 0.2116, 0.0404, 0.8417], ["O", 0.4535, 0.614, 0.6874], ["O", 0.3814, 0.4047, 0.7806], ["O", 0.1788, 0.5942, 0.8421], ["Sc", 0.7085, 0.0661, 0.3952], ["Sc", 0.4406, 0.2829, 0.7322], ["Sc", 0.2704, 0.1069, 0.592], ["O", 0.4904, 0.3687, 0.416], ["Sc", 0.9559, 0.4157, 0.8409], ["O", 0.5517, 0.441, 0.8966], ["Sc", 0.7306, 0.4597, 0.4047], ["Sc", 0.8305, 0.6654, 0.2995], ["Sc", 0.6782, 0.0927, 0.8343], ["Sc", 0.2811, 0.6347, 0.6773], ["O", 0.1412, 0.6317, 0.6192], ["Sc", 0.4072, 0.9768, 0.7083], ["Sc", 0.42, 0.1902, 0.3574], ["O", 0.0028, 0.2494, 0.5486], ["O", 0.9938, 0.428, 0.2928], ["O", 0.2787, 0.7486, 0.4745], ["O", 0.4664, 0.1277, 0.5643], ["O", 0.8979, 0.5093, 0.7787], ["Sc", 0.1015, 0.9802, 0.7086], ["O", 0.6506, 0.6754, 0.275], ["Sc", 0.6197, 0.2891, 0.6118], ["Sc", 0.7112, 0.4529, 0.8532], ["Sc", 0.0229, 0.3659, 0.3719], ["Sc", 0.6013, 0.803, 0.6461], ["O", 0.7505, 0.4555, 0.3155], ["Sc", 0.7793, 0.2884, 0.2959], ["O", 0.2689, 0.4509, 0.4862], ["O", 0.4143, 0.3296, 0.2918], ["O", 0.2159, 0.0849, 0.3781], ["O", 0.035, 0.505, 0.5201], ["Sc", 0.8835, 0.8043, 0.4307], ["O", 0.7836, 0.9247, 0.3997], ["O", 0.3662, 0.2713, 0.6486], ["Sc", 0.8567, 0.3207, 0.4908], ["Sc", 0.4665, 0.9708, 0.2944], ["O", 0.9334, 0.5994, 0.8732], ["Sc", 0.4096, 0.9453, 0.5166], ["O", 0.5708, 0.4139, 0.5593], ["Sc", 0.1635, 0.6302, 0.2937], ["Sc", 0.0577, 0.6306, 0.4492], ["O", 0.6435, 0.1262, 0.2426], ["O", 0.6751, 0.307, 0.4647], ["O", 0.8196, 0.2342, 0.7732], ["O", 0.933, 0.2513, 0.6595], ["O", 0.2005, 0.9101, 0.5415], ["O", 0.6037, 0.4847, 0.6999], ["O", 0.2639, 0.1898, 0.513], ["O", 0.4381, 0.6712, 0.8051], ["O", 0.3424, 0.0541, 0.2903], ["Sc", 0.7428, 0.344, 0.7335], ["Sc", 0.0986, 0.7856, 0.6126], ["O", 0.0767, 0.8141, 0.4182], ["O", 0.1617, 0.2969, 0.392], ["Sc", 0.9926, 0.2455, 0.7414], ["O", 0.601, 0.9898, 0.4742], ["Sc", 0.7924, 0.6432, 0.6666], ["O", 0.5145, 0.6938, 0.44], ["Sc", 0.1529, 0.9021, 0.3312], ["O", 0.4526, 0.8489, 0.668], ["O", 0.288, 0.0829, 0.7557], ["Sc", 0.9569, 0.4213, 0.6098], ["Sc", 0.4468, 0.5238, 0.2718], ["Sc", 0.9941, 0.0743, 0.3718], ["O", 0.3606, 0.7797, 0.2486], ["O", 0.2577, 0.5042, 0.2479], ["O", 0.4609, 0.7773, 0.5573], ["O", 0.9931, 0.7662, 0.6977], ["O", 0.6436, 0.6588, 0.6065], ["O", 0.5028, 0.9892, 0.7848], ["O", 0.8672, 0.1712, 0.3347], ["O", 0.5078, 0.9072, 0.8874], ["O", 0.2439, 0.7631, 0.7458], ["O", 0.0355, 0.714, 0.2851], ["O", 0.0247, 0.8891, 0.7972], ["Sc", 0.4867, 0.2602, 0.4923], ["Sc", 0.3675, 0.4608, 0.415], ["O", 0.7647, 0.2979, 0.8752], ["O", 0.778, 0.2934, 0.5703], ["O", 0.1762, 0.5765, 0.3813], ["O", 0.744, 0.6525, 0.3778], ["Sn", 0.3596, 0.8031, 0.823], ["O", 0.7167, 0.6669, 0.8198], ["O", 0.8969, 0.6753, 0.5918], ["Sc", 0.8408, 0.8931, 0.7846], ["O", 0.7249, 0.7834, 0.7137], ["Sn", 0.93, 0.105, 0.608], ["O", 0.3986, 0.067, 0.4514], ["O", 0.2471, 0.9623, 0.6548], ["O", 0.0197, 0.0263, 0.4542], ["O", 0.2887, 0.8261, 0.3431], ["Sc", 0.742, 0.6102, 0.539], ["O", 0.9125, 0.2109, 0.4408], ["O", 0.6026, 0.1626, 0.3501], ["O", 0.5538, 0.8904, 0.3515], ["Sc", 0.4506, 0.4762, 0.6247], ["O", 0.2869, 0.5011, 0.6061], ["O", 0.0627, 0.0361, 0.6231], ["O", 0.1577, 0.4569, 0.7258], ["O", 0.4238, 0.5886, 0.3453], ["Sc", 0.6324, 0.7549, 0.356], ["O", 0.8515, 0.6111, 0.4688], ["Sn", 0.2537, 0.4801, 0.8012], ["O", 0.5588, 0.1909, 0.6898], ["O", 0.071, 0.3139, 0.8257], ["O", 0.9584, 0.8948, 0.3317], ["Sc", 0.1914, 0.0032, 0.4614], ["O", 0.7381, 0.9556, 0.5897], ["O", 0.7742, 0.986, 0.8334], ["O", 0.9116, 0.4461, 0.4114], ["Sn", 0.625, 0.8364, 0.5058], ["Sc", 0.3677, 0.7457, 0.399], ["Sc", 0.055, 0.716, 0.7891], ["Sc", 0.2573, 0.5886, 0.5387], ["O", 0.5995, 0.3313, 0.7902], ["H", 0.6774, 0.0982, 0.2102], ["H", 0.175, 0.4137, 0.2419], ["H", 0.3754, 0.2515, 0.2652], ["H", 0.3845, 0.7501, 0.2141], ["H", 0.671, 0.665, 0.8554], ["H", 0.4657, 0.3926, 0.8748], ["H", 0.977, 0.6482, 0.9079], ["H", 0.5502, 0.8534, 0.8999]]}, "structure_after_r2scan": {"lattice_angstrom": [[10.97, 0.0, 0.0], [-5.485, 9.5, 0.0], [0.0, 0.0, 23.508]], "sites_fractional": [["W", 0.2669, 0.7881, 0.0603], ["S", 0.9325, 0.4527, 0.9952], ["S", 0.9343, 0.4542, 0.1284], ["W", 0.4337, 0.1215, 0.0622], ["S", 0.0991, 0.7874, 0.9945], ["S", 0.1013, 0.7877, 0.1281], ["W", 0.2664, 0.2874, 0.062], ["S", 0.9332, 0.9528, 0.9944], ["S", 0.9339, 0.9544, 0.1282], ["W", 0.4335, 0.6208, 0.0616], ["S", 0.1008, 0.2872, 0.9943], ["S", 0.0987, 0.2866, 0.1279], ["W", 0.5991, 0.954, 0.061], ["S", 0.2675, 0.6208, 0.9938], ["S", 0.2656, 0.6211, 0.1263], ["W", 0.5999, 0.4537, 0.0625], ["S", 0.2672, 0.1213, 0.9954], ["S", 0.266, 0.1204, 0.1289], ["W", 0.767, 0.7874, 0.0619], ["S", 0.4337, 0.454, 0.996], ["S", 0.4327, 0.4544, 0.1294], ["W", 0.9336, 0.12, 0.0606], ["S", 0.6007, 0.787, 0.9953], ["S", 0.5999, 0.7883, 0.1283], ["W", 0.7663, 0.2871, 0.0619], ["S", 0.4336, 0.9567, 0.9947], ["S", 0.4324, 0.9535, 0.1279], ["W", 0.9339, 0.6208, 0.0617], ["S", 0.6006, 0.2881, 0.9958], ["S", 0.6004, 0.2873, 0.1293], ["W", 0.1, 0.954, 0.0615], ["S", 0.7657, 0.6196, 0.9955], ["S", 0.7679, 0.6212, 0.1289], ["W", 0.1, 0.4536, 0.061], ["S", 0.7659, 0.1208, 0.9944], ["S", 0.768, 0.12, 0.1271], ["Sc", 0.5463, 0.5776, 0.7576], ["O", 0.9622, 0.0305, 0.7368], ["Sc", 0.0853, 0.2152, 0.4836], ["O", 0.7935, 0.4184, 0.6581], ["O", 0.2095, 0.8265, 0.8554], ["O", 0.7393, 0.7562, 0.5041], ["Sn", 0.1985, 0.9992, 0.8403], ["O", 0.4402, 0.5855, 0.6909], ["O", 0.3754, 0.3767, 0.7864], ["O", 0.1646, 0.5654, 0.8406], ["Sc", 0.6734, 0.0399, 0.3947], ["Sc", 0.4329, 0.2576, 0.7343], ["Sc", 0.2495, 0.0804, 0.594], ["O", 0.4606, 0.3429, 0.4174], ["Sc", 0.9474, 0.3849, 0.8416], ["O", 0.5522, 0.4203, 0.8954], ["Sc", 0.7001, 0.4344, 0.4053], ["Sc", 0.7976, 0.6394, 0.3003], ["Sc", 0.6652, 0.0691, 0.8356], ["Sc", 0.2683, 0.6036, 0.6759], ["O", 0.124, 0.6002, 0.6184], ["Sc", 0.3928, 0.9459, 0.7084], ["Sc", 0.3893, 0.1628, 0.3616], ["O", 0.9869, 0.2292, 0.5531], ["O", 0.9632, 0.4023, 0.2915], ["O", 0.2488, 0.7219, 0.4734], ["O", 0.442, 0.1011, 0.564], ["O", 0.8821, 0.4753, 0.7789], ["Sc", 0.0831, 0.9496, 0.7098], ["O", 0.618, 0.6475, 0.2747], ["Sc", 0.5982, 0.2573, 0.6115], ["Sc", 0.7072, 0.4257, 0.851], ["Sc", 0.9954, 0.3412, 0.3716], ["Sc", 0.592, 0.7757, 0.6501], ["O", 0.7215, 0.4302, 0.3161], ["Sc", 0.7469, 0.2635, 0.2969], ["O", 0.2428, 0.4254, 0.4858], ["O", 0.3832, 0.3064, 0.2952], ["O", 0.1814, 0.0575, 0.3803], ["O", 0.0079, 0.4761, 0.5195], ["Sc", 0.8534, 0.776, 0.4314], ["O", 0.7497, 0.898, 0.403], ["O", 0.3508, 0.243, 0.6519], ["Sc", 0.8265, 0.2945, 0.4892], ["Sc", 0.4333, 0.9468, 0.2933], ["O", 0.9285, 0.5751, 0.8717], ["Sc", 0.385, 0.9194, 0.5157], ["O", 0.5509, 0.3883, 0.5615], ["Sc", 0.1349, 0.6096, 0.2922], ["Sc", 0.0295, 0.6028, 0.4488], ["O", 0.6145, 0.098, 0.2421], ["O", 0.6452, 0.2807, 0.4649], ["O", 0.8118, 0.2048, 0.7767], ["O", 0.913, 0.2257, 0.6627], ["O", 0.1789, 0.8844, 0.5436], ["O", 0.5884, 0.4549, 0.7033], ["O", 0.2364, 0.1618, 0.5154], ["O", 0.4267, 0.6419, 0.8078], ["O", 0.3099, 0.0318, 0.2928], ["Sc", 0.7317, 0.3065, 0.7318], ["Sc", 0.0835, 0.7567, 0.613], ["O", 0.048, 0.7878, 0.4189], ["O", 0.1332, 0.2706, 0.3925], ["Sc", 0.9842, 0.2184, 0.7424], ["O", 0.5777, 0.9711, 0.474], ["Sc", 0.778, 0.6098, 0.6689], ["O", 0.4847, 0.6707, 0.4383], ["Sc", 0.1194, 0.8757, 0.3329], ["O", 0.4361, 0.8172, 0.6683], ["O", 0.2725, 0.0555, 0.7595], ["Sc", 0.9371, 0.3927, 0.6074], ["Sc", 0.4143, 0.4969, 0.2716], ["Sc", 0.9619, 0.0485, 0.3751], ["O", 0.3197, 0.7667, 0.2431], ["O", 0.2293, 0.4869, 0.2445], ["O", 0.4361, 0.7591, 0.5534], ["O", 0.9764, 0.7351, 0.7026], ["O", 0.6313, 0.6315, 0.6112], ["O", 0.488, 0.9618, 0.7864], ["O", 0.8382, 0.1481, 0.3361], ["O", 0.4928, 0.8665, 0.8892], ["O", 0.231, 0.7389, 0.7478], ["O", 0.0029, 0.6879, 0.2857], ["O", 0.0134, 0.8606, 0.8013], ["Sc", 0.4589, 0.2367, 0.4938], ["Sc", 0.3375, 0.4343, 0.4135], ["O", 0.7593, 0.2733, 0.8781], ["O", 0.7557, 0.2627, 0.5698], ["O", 0.1451, 0.5503, 0.3801], ["O", 0.7109, 0.6253, 0.3787], ["Sn", 0.3486, 0.7731, 0.8237], ["O", 0.7113, 0.6404, 0.8204], ["O", 0.882, 0.6493, 0.5937], ["Sc", 0.8252, 0.865, 0.7886], ["O", 0.7111, 0.7575, 0.7174], ["Sn", 0.9099, 0.0799, 0.6103], ["O", 0.3698, 0.0441, 0.4504], ["O", 0.2289, 0.9344, 0.6573], ["O", 0.9898, 0.9988, 0.4567], ["O", 0.2573, 0.8003, 0.3419], ["Sc", 0.7227, 0.585, 0.5416], ["O", 0.8879, 0.1833, 0.4415], ["O", 0.572, 0.1379, 0.3505], ["O", 0.5234, 0.8661, 0.3497], ["Sc", 0.438, 0.4491, 0.6273], ["O", 0.2844, 0.4869, 0.6052], ["O", 0.0431, 0.0115, 0.6271], ["O", 0.1507, 0.4271, 0.727], ["O", 0.3922, 0.5652, 0.3445], ["Sc", 0.6021, 0.73, 0.3559], ["O", 0.8249, 0.5842, 0.4692], ["Sn", 0.2448, 0.4509, 0.8027], ["O", 0.5429, 0.1593, 0.69], ["O", 0.0635, 0.2843, 0.8273], ["O", 0.9222, 0.865, 0.3348], ["Sc", 0.1623, 0.9753, 0.4632], ["O", 0.72, 0.9299, 0.5931], ["O", 0.751, 0.9514, 0.8376], ["O", 0.8802, 0.4163, 0.4108], ["Sn", 0.5988, 0.8126, 0.5019], ["Sc", 0.3359, 0.718, 0.3975], ["Sc", 0.0381, 0.6792, 0.7878], ["Sc", 0.2365, 0.5665, 0.5381], ["O", 0.5919, 0.2932, 0.7908], ["H", 0.6579, 0.0646, 0.2155], ["H", 0.143, 0.3976, 0.2415], ["H", 0.3402, 0.224, 0.2706], ["H", 0.3466, 0.7299, 0.2115], ["H", 0.6673, 0.6335, 0.857], ["H", 0.468, 0.3887, 0.8727], ["H", 0.9796, 0.6303, 0.9042], ["H", 0.5559, 0.8288, 0.8864]]}, "definitions": "The barrier for holes is the channel's valence edge less the insulator's, and that for electrons is the insulator's conduction edge less the channel's. By our own rule, the glass's valence edge passes over one filled level for every 20 anions, which in oxides usually puts it 0.2 to 0.7 eV under the highest, and with nitrogen can put it further. Its conduction edge passes over up to as many empty levels that are spread over fewer than ten atoms.", "run_times": ["r²SCAN and HSE06 on the channel in our DFT code, 2 runs (3 to 12 atoms): 22 to 28 s each on 16 vCPUs (AMD EPYC, Intel Xeon).", "melt, quench and vibrations of the glass with PET-MAD, 6 runs (107 atoms): 2,195 to 3,935 s each on 4 vCPUs (AMD EPYC).", "r²SCAN relaxation of the glass in our DFT code, 6 runs (107 atoms): 68 to 383 s each on 16 vCPUs (AMD EPYC).", "levels of the glass in our DFT code, once with HSE06 and twice with dielectric-dependent PBE0, 6 runs (107 atoms): 268 to 546 s each on 16 vCPUs (AMD EPYC, Intel Xeon).", "melt and quench of the film with PET-MAD, 16 runs (132 atoms): 838 to 2,862 s each on 4 vCPUs (AMD EPYC, Intel Xeon).", "relaxation of the sheet on the film with PET-MAD and D3, 16 runs (168 atoms): 431 to 943 s each on 4 vCPUs (AMD EPYC).", "r²SCAN+rVV10 relaxation of the stack in our DFT code, 16 runs (168 atoms): 78 to 245 s each on 16 vCPUs (AMD EPYC, Intel Xeon)."]}